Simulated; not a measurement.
{"formula": "Fe2NiGa", "space_group": "I4/mmm", "property": "relaxed structure and formation energy", "method": {"name": "r²SCAN", "program": "dft", "known_error": "On magnetic metals in our tests, it missed measured formation enthalpies by 0.08 eV per atom and volumes by 2% on average. Its competing phases and elements may have used any of our builds. Put on one zero, their energies agreed within 0.13 meV per atom in nine of ten, but about one magnetic run in fifty ended in another state."}, "notes": ["A learned potential took the relaxation's first steps, and DFT finished it. No distortion of lower symmetry was looked for, except any that an order of spins or orbitals brings, so the crystal may be unstable against one.", "The hull is built from a list of measured and predicted phases of these elements, in the same method. Most of those were relaxed by a learned potential and then loosely by DFT, which in a few left the potential's cell as it was.", "In our tests the cohesive energies of 22 transition metals missed by 0.4 eV per atom on average, and a compound carries its elements' errors in proportion.", "The states at the Fermi level are averaged over about 0.1 eV.", "The formation energy is relative to ferromagnetic bcc Fe, ferromagnetic fcc Ni and α-Ga.", "r²SCAN puts the magnetic metals Cr, Fe and Co too low in energy beside many of their compounds, so one that has been made can seem unstable, most of all where that element is among its competing phases. In our tests, the formation energies of CoSb, Co₂P, Zr₂Co, HfCo₂, FeGe, FeSi and Cr₃Si lay about 0.1 to 0.2 eV per atom above measured ones, but those of Pt's alloys with Cr or Fe (CrPt₃, FePt, FePt₃ and Fe₃Pt) lay about as far below.", "r²SCAN can give a metal moments that are too large, or that the real one lacks, and can choose the wrong order."], "caution": "Some of these results are doubtful; see the notes after them.", "values": {"formation_energy_eV_per_atom": -0.143, "energy_above_hull_meV_per_atom": 66, "cohesive_energy_eV_per_atom": 4.35, "band_gap_eV": 0.0, "states_at_fermi_level_per_eV_per_atom": 0.98, "unenhanced_sommerfeld_coefficient_mJ_per_K2_per_mol_of_atoms": 2.32, "density_g_per_cm3": 8.38, "volume_Å3_per_atom": 11.89, "magnetic_order": "ferromagnetic", "kind_of_order_is_decided_in_this_method": true, "net_moment_μB_per_formula_unit": 5.54, "dimensions_of_bonding": 3, "is_polar": false, "nearest_neighbours_Å": {"Fe–Fe": 2.49, "Ni–Ga": 2.49}, "neighbours": {"Fe": "4 Fe at 2.49 Å, 4 Ni at 2.60 Å and 4 Ga at 2.60 Å [cuboctahedron]", "Ni": "4 Ga at 2.49 Å and 8 Fe at 2.60 Å [cuboctahedron]", "Ga": "4 Ni at 2.49 Å and 8 Fe at 2.60 Å [cuboctahedron]"}, "shortest_distances_of_other_pairs_Å": {"Ni–Ni": 3.52, "Ga–Ga": 3.52}, "lowest_mixture_of_other_formulas": [{"formula": "Fe8Ni", "space_group": "I4/mmm", "share_of_atoms": 0.562, "formation_energy_eV_per_atom": -0.044, "structure_is_from": "Alexandria"}, {"formula": "Ni2Ga3", "space_group": "P-3m1", "share_of_atoms": 0.312, "formation_energy_eV_per_atom": -0.426, "structure_is_from": "the Materials Project"}, {"formula": "NiGa", "space_group": "P6/mmm", "share_of_atoms": 0.125, "formation_energy_eV_per_atom": -0.402, "structure_is_by_analogy": true}], "energy_above_that_mixture_meV_per_atom": 66}, "measured": ["Measured on Fe2NiGa (inverse Heusler, Hg2CuTi type, F-43m): saturation moment per atom 1.222 μB (SQUID magnetometry).", "Measured on GaFe2Ni (Fm-3m): volume 12.07 Å³/atom (diffraction)."], "structure": {"cell": {"a": 3.521, "c": 7.674}, "sites": [["Fe", "4d", 0, 0.5, 0.25], ["Ni", "2a", 0, 0, 0], ["Ga", "2b", 0, 0, 0.5]], "relaxed_in": "r²SCAN", "before_relaxation": {"source": "a calculated one from the Alexandria database", "space_group": "I4/mmm", "cell": {"a": 3.534, "c": 7.642}, "sites": [["Fe", "4d", 0, 0.5, 0.25], ["Ni", "2a", 0, 0, 0], ["Ga", "2b", 0, 0, 0.5]]}}, "notes_on_the_results": {"notes": ["Another structure of this formula, one from OQMD in space group F-43m, lies 38 meV per atom below the crystal. That structure has a formation energy of −0.181 eV per atom and 11.7 Å³ per atom, and is listed with 4 atoms in its primitive cell. On its own mesh of k-points, that structure's gap is zero in r²SCAN.", "The NiGa in the mixture lies 41 meV per atom below a measured form, which is in space group Pm-3m (COD 1523760).", "Another structure of this formula, one from the Materials Project in space group Fm-3m, lies 183 meV per atom above the crystal."]}, "run_times": {"relaxation_and_ground_state": ["The learned potential PET-OMat, first guess at the structure, which DFT may not use (4 atoms): 10 s on 4 vCPUs (AMD EPYC).", "r²SCAN single point, 11 runs: from 7 s (4 atoms, 200 k-points, spin-polarised) to 46 s (16 atoms, 200 k-points, spin-polarised, light settings) on 4 vCPUs (Intel Xeon), summing to 3.0 min.", "r²SCAN single point, 4 runs (spin-polarised): from 9 s (8 atoms, 500 k-points, light settings) to 57 s (16 atoms, 1,200 k-points) on 16 vCPUs (Intel Xeon), summing to 1.7 min.", "r²SCAN relaxation, 3 runs (4 atoms, spin-polarised): from 21 s (800 k-points, 2 steps) to 92 s (864 k-points, 13 steps) on 4 vCPUs (Intel Xeon), summing to 2.2 min.", "r²SCAN relaxation, 5 runs (spin-polarised): from 11 s (8 atoms, 384 k-points, 6 steps) to 84 s (16 atoms, 1,200 k-points, 4 steps) on 16 vCPUs (Intel Xeon), summing to 3.0 min.", "r²SCAN single point, 2 runs (spin-polarised, light settings): 19 s (4 atoms, 800 k-points) and 19 s (8 atoms, 400 k-points) on 4 vCPUs (Intel Xeon).", "r²SCAN single point with band energies (4 atoms, 4,800 k-points, bands at 391 k-points, spin-polarised): 9 s on 16 vCPUs (AMD EPYC).", "Together these used 1.7 vCPU-hours."]}}